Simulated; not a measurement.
{"material": "amorphous SiO₂/largely crystalline HfO₂ with an oxide layer of 75% Li and 25% Eu", "family": "dipole layers between amorphous silica and largely crystalline hafnia", "design": {"dopant": "Li", "codopant": "Eu", "share": 25}, "added_cations_1e14_per_cm2": {"Eu": 1.81, "Li": 5.44}, "method": "Learned potentials made this structure. NEP89 quenched the two films, and PET-MAD relaxed them, and then, with every mass set to 25 u, melted the middle of the stack at 5000 K, held it at 3200 K for 4.5 ps, cooled it to 1400 K in 9 ps and then to 100 K, and relaxed it. r²SCAN in VASP at 420 eV (PAW, Γ point, dipole correction) then relaxed it for up to 12 steps, towards 0.12 eV/Å. Atoms tagged 0 stayed where the potentials put them, and those tagged 2 moved as one body. A threshold shift is the vacuum step of a blank, which is the same stack with a layer of HfO₂, less this stack's. The learned potential is poor for open 4f shells, so it melted Y in place of Eu, and only the DFT relaxation tells the two apart. There Eu is trivalent, with its 4f electrons held in the core, so their levels are left out of the gap. Our DFT code has no PAW file of Eu, Gd or Yb with 4f in the core, so VASP calculated these cells. The undoped ones are our DFT code's.", "check_against_measurements": "This method missed its check: for six elements, differences between mean shifts were 0.32 V off, where 0.25 was allowed and predicting no change gives 0.44. That supports a large change's direction, and not its size. The other quantities are unchecked. No measured shift was compared for Eu. No measured shift was compared for Li.", "limits": "There is no silicon channel, gate metal or fixed charge, and the layer was put at the interface by hand. The potentials have no explicit long-range electrostatics. PET-MAD's energies favour large dipoles more than r²SCAN's do, so it probably exaggerates differences between layers. The slab's free faces can set its gap. The melt's height is fixed by an assumed volume for each oxide, which the added thickness mostly repeats.", "note": "This is one small glass. Its step scatters from glass to glass by 0.6 to 1.2 V, depending on the layer, so only the mean of many is a prediction. A state's shares are of its weight inside VASP's PAW spheres, and another division would give other shares.", "zero_of_the_shifts": "The blank only adds HfO₂ to HfO₂, which should shift nothing, yet its vacuum step lies 0.26 ± 0.05 V from that of the stack with no layer, for an unknown cause. So the zero of these shifts is unsure by about that much, and those from the blank were mostly more negative than the measured ones.", "threshold_shift_of_all_cells_V": {"mean": -0.708, "standard_error": 0.075, "cells": 128, "mean_from_the_stack_with_no_layer": -0.443}, "r2SCAN": {"vacuum_step_hafnia_less_silica_eV": -1.228, "slab_gap_eV": 4.434, "highest_filled_state_shares": {"Si": 0.0, "O": 0.88, "Hf": 0.1, "Li": 0.0, "Eu": 0.03}, "lowest_empty_state_shares": {"Si": 0.0, "O": 0.15, "Hf": 0.85, "Li": 0.0, "Eu": 0.0}, "threshold_shift_V": -0.556, "largest_force_left_eV_per_angstrom": 0.143, "dopants": {"Eu": {"effective_coordination_number": 5.17, "oxygen_bond_angstrom": 2.324, "share_of_its_oxygens_on_Si": 0.67, "share_of_its_oxygens_on_Hf": 0.5}, "Li": {"effective_coordination_number": 3.35, "oxygen_bond_angstrom": 1.977, "share_of_its_oxygens_on_Si": 0.73, "share_of_its_oxygens_on_Hf": 0.33}}, "Si_O_Si_bridges": 42, "oxygens_on_one_Si": 12, "O_O_bonds": 0}, "structure_from_the_learned_potentials": {"cell_angstrom": [10.5, 10.5, 28.0], "elements": "Si Si Si O O Si O Si O O O O O Si O Si O Si O O O Si O O Si O O O O O Si Si Si O Si Si O Si O O O O Si O Si O O O O O Si Si O O O Si Si O O O Si O O Si O O O O O O O O O O Hf O Hf Hf Hf O O Hf O O O O O O Hf Hf O Hf Hf O O Hf Hf O O Hf Hf Hf O O O Hf O Hf O Hf Hf O O O O O Hf O O Hf O O O O O O O O O O Hf O O O O O Hf O O Hf O O O Hf Li Li Li Eu O O O O O Li O Eu Li Li", "tags": "01111111100001010101110111110010001100111110011111000000000100001001011121112222112112211221212212122121211122121112112211112121121122212122222111111111111111", "positions_angstrom": [[6.223, 4.49, 6.644], [6.294, 4.304, 9.705], [8.4, 2.635, 10.853], [4.134, 4.493, 15.159], [8.714, 9.667, 12.673], [1.717, 5.528, 10.753], [1.21, 4.646, 9.507], [10.414, 6.932, 12.474], [0.532, 5.504, 11.897], [4.187, 0.811, 5.993], [7.568, 8.087, 6.095], [6.368, 3.982, 8.172], [7.666, 4.291, 5.896], [2.707, 3.693, 15.279], [9.73, 7.758, 7.576], [3.192, 0.152, 11.689], [4.166, 2.169, 8.187], [4.836, 9.039, 13.912], [9.373, 4.705, 7.83], [2.07, 1.102, 12.374], [1.248, 10.325, 14.657], [1.484, 1.289, 13.924], [4.89, 8.663, 6.448], [8.633, 2.67, 12.426], [7.346, 9.152, 12.046], [7.117, 5.687, 9.909], [7.441, 7.775, 11.147], [6.722, 10.147, 10.902], [3.679, 10.112, 8.287], [10.27, 10.38, 7.304], [7.447, 0.086, 9.504], [9.988, 9.17, 8.318], [6.169, 7.696, 6.904], [6.127, 0.39, 8.469], [6.459, 7.167, 9.994], [4.589, 5.582, 11.362], [9.416, 6.224, 5.546], [9.2, 7.764, 6.041], [9.524, 3.55, 10.131], [3.016, 5.283, 11.703], [1.319, 4.549, 15.148], [10.5, 7.978, 11.184], [1.355, 8.377, 10.351], [8.571, 9.499, 8.995], [10.389, 3.931, 8.843], [4.952, 7.027, 10.612], [8.422, 1.303, 9.916], [6.89, 3.157, 10.623], [2.061, 6.963, 10.084], [6.284, 8.736, 13.217], [9.216, 4.729, 6.2], [3.746, 9.859, 6.667], [6.428, 7.874, 8.527], [5.076, 3.48, 6.038], [2.205, 9.547, 6.126], [0.645, 10.102, 5.97], [0.906, 2.618, 6.301], [0.977, 9.071, 8.938], [0.717, 1.18, 5.498], [4.774, 4.495, 10.164], [3.995, 2.358, 6.567], [5.842, 6.102, 6.606], [2.51, 2.918, 6.175], [4.596, 0.791, 8.95], [4.096, 0.817, 10.509], [0.59, 2.769, 7.921], [10.373, 3.712, 5.624], [2.344, 9.325, 11.217], [10.183, 8.895, 5.275], [2.751, 3.526, 16.951], [4.106, 10.118, 12.906], [5.518, 5.444, 12.65], [9.812, 4.696, 20.903], [8.284, 10.395, 15.227], [8.047, 4.699, 17.06], [7.883, 8.55, 18.206], [1.063, 0.561, 21.196], [6.312, 8.469, 22.292], [2.808, 3.223, 22.295], [6.312, 9.943, 20.903], [6.191, 3.514, 16.912], [9.8, 2.291, 18.621], [6.312, 1.971, 20.71], [1.129, 0.82, 19.079], [4.751, 8.548, 18.413], [4.56, 1.926, 22.668], [1.062, 1.931, 22.668], [4.503, 0.829, 19.047], [6.295, 2.167, 18.567], [9.812, 3.225, 22.295], [2.813, 9.946, 20.909], [9.772, 7.468, 18.478], [6.309, 3.222, 22.294], [1.025, 8.619, 18.814], [1.062, 7.179, 22.668], [9.815, 8.474, 22.297], [4.444, 10.143, 17.196], [2.812, 1.973, 20.709], [9.795, 6.112, 17.01], [4.562, 0.559, 21.194], [4.56, 5.808, 21.188], [8.232, 10.295, 17.141], [6.315, 7.22, 20.706], [4.537, 6.066, 19.035], [8.058, 1.926, 22.666], [1.11, 10.097, 17.393], [1.038, 6.115, 18.989], [2.8, 2.191, 18.64], [8.063, 7.176, 22.662], [1.061, 5.813, 21.192], [6.352, 7.274, 18.622], [1.058, 4.373, 22.721], [4.523, 3.362, 18.788], [8.004, 3.351, 18.667], [2.805, 6.113, 17.063], [4.56, 4.368, 22.716], [0.957, 4.829, 17.334], [2.712, 8.811, 16.948], [9.818, 1.976, 20.711], [2.813, 8.472, 22.295], [9.992, 8.863, 16.797], [3.85, 7.772, 14.055], [0.097, 2.072, 13.965], [8.119, 0.869, 19.044], [8.06, 4.369, 22.717], [8.094, 6.106, 19.028], [9.814, 9.946, 20.908], [5.015, 9.698, 15.366], [6.26, 6.06, 17.027], [6.311, 4.693, 20.903], [2.798, 7.468, 18.557], [9.96, 0.901, 17.178], [4.563, 7.174, 22.661], [2.811, 7.223, 20.708], [9.823, 7.225, 20.709], [6.31, 0.63, 17.223], [8.061, 5.808, 21.19], [1.087, 3.393, 18.83], [2.809, 4.696, 20.906], [8.062, 0.558, 21.195], [4.564, 9.616, 22.72], [8.061, 9.618, 22.72], [1.064, 9.622, 22.725], [4.589, 4.782, 17.327], [6.177, 3.926, 14.771], [4.334, 5.97, 13.954], [8.794, 1.098, 13.521], [9.745, 4.091, 13.829], [0.812, 7.636, 13.619], [2.792, 0.851, 17.098], [2.666, 2.251, 14.578], [9.855, 3.611, 17.009], [9.054, 6.441, 13.163], [2.282, 8.699, 13.365], [8.038, 4.389, 15.102], [9.833, 9.084, 14.511], [2.782, 7.432, 15.578], [7.233, 6.315, 12.65]]}, "structure_after_r2SCAN": {"cell_angstrom": [10.5, 10.5, 28.0], "elements": "Si Si Si O O Si O Si O O O O O Si O Si O Si O O O Si O O Si O O O O O Si Si Si O Si Si O Si O O O O Si O Si O O O O O Si Si O O O Si Si O O O Si O O Si O O O O O O O O O O Hf O Hf Hf Hf O O Hf O O O O O O Hf Hf O Hf Hf O O Hf Hf O O Hf Hf Hf O O O Hf O Hf O Hf Hf O O O O O Hf O O Hf O O O O O O O O O O Hf O O O O O Hf O O Hf O O O Hf Li Li Li Eu O O O O O Li O Eu Li Li", "tags": "01111111100001010101110111110010001100111110011111000000000100001001011121112222112112211221212212122121211122121112112211112121121122212122222111111111111111", "positions_angstrom": [[6.223, 4.49, 6.644], [6.271, 4.306, 9.699], [8.363, 2.642, 10.848], [4.062, 4.696, 14.95], [8.703, 9.841, 12.51], [1.702, 5.566, 10.762], [1.197, 4.618, 9.568], [10.593, 7.079, 12.565], [0.506, 5.62, 11.91], [4.187, 0.811, 5.993], [7.568, 8.087, 6.095], [6.368, 3.982, 8.172], [7.666, 4.291, 5.896], [2.641, 3.91, 15.07], [9.73, 7.758, 7.576], [3.268, 0.196, 11.668], [4.166, 2.169, 8.187], [4.941, 9.132, 13.874], [9.373, 4.705, 7.83], [2.043, 0.989, 12.378], [1.162, 10.521, 14.77], [1.439, 1.385, 13.876], [4.89, 8.663, 6.448], [8.544, 2.766, 12.42], [7.37, 9.174, 11.97], [7.112, 5.676, 9.897], [7.513, 7.781, 11.112], [6.636, 10.091, 10.836], [3.679, 10.112, 8.287], [10.27, 10.38, 7.304], [7.429, 0.073, 9.492], [9.988, 9.17, 8.318], [6.169, 7.696, 6.904], [6.127, 0.39, 8.469], [6.503, 7.17, 9.994], [4.607, 5.627, 11.361], [9.416, 6.224, 5.546], [9.2, 7.764, 6.041], [9.505, 3.517, 10.108], [3.018, 5.393, 11.722], [1.272, 4.78, 14.898], [10.677, 8.151, 11.309], [1.453, 8.426, 10.328], [8.571, 9.499, 8.995], [10.389, 3.931, 8.843], [4.988, 7.057, 10.618], [8.386, 1.276, 9.97], [6.85, 3.135, 10.583], [2.038, 6.964, 10.013], [6.378, 8.72, 13.198], [9.216, 4.729, 6.2], [3.746, 9.859, 6.667], [6.428, 7.874, 8.527], [5.076, 3.48, 6.038], [2.205, 9.547, 6.126], [0.645, 10.102, 5.97], [0.906, 2.618, 6.301], [0.977, 9.071, 8.938], [0.717, 1.18, 5.498], [4.757, 4.515, 10.188], [3.995, 2.358, 6.567], [5.842, 6.102, 6.606], [2.51, 2.918, 6.175], [4.596, 0.791, 8.95], [4.108, 0.918, 10.496], [0.59, 2.769, 7.921], [10.373, 3.712, 5.624], [2.558, 9.309, 11.124], [10.183, 8.895, 5.275], [2.649, 3.828, 16.73], [4.245, 10.225, 12.856], [5.519, 5.494, 12.668], [9.713, 5.079, 20.608], [8.205, 10.605, 15.009], [7.896, 5.078, 16.802], [7.747, 8.899, 17.956], [0.964, 0.944, 20.901], [6.213, 8.852, 21.998], [2.709, 3.606, 22.0], [6.213, 10.326, 20.608], [6.112, 3.885, 16.726], [9.698, 2.648, 18.314], [6.212, 2.354, 20.415], [1.037, 1.186, 18.786], [4.643, 8.899, 18.237], [4.461, 2.309, 22.373], [0.963, 2.314, 22.373], [4.415, 1.189, 18.788], [6.207, 2.538, 18.304], [9.712, 3.608, 22.0], [2.714, 10.329, 20.614], [9.686, 7.814, 18.229], [6.21, 3.605, 22.0], [0.951, 8.955, 18.534], [0.963, 7.562, 22.374], [9.716, 8.857, 22.002], [4.377, 10.456, 17.006], [2.713, 2.356, 20.415], [9.713, 6.476, 16.736], [4.462, 0.942, 20.9], [4.46, 6.191, 20.893], [8.124, 10.633, 16.914], [6.216, 7.603, 20.411], [4.436, 6.41, 18.754], [7.958, 2.31, 22.371], [1.033, 10.44, 17.091], [0.921, 6.462, 18.714], [2.7, 2.52, 18.368], [7.964, 7.56, 22.367], [0.962, 6.196, 20.897], [6.241, 7.633, 18.352], [0.959, 4.756, 22.426], [4.413, 3.705, 18.534], [7.946, 3.712, 18.38], [2.67, 6.414, 16.803], [4.461, 4.751, 22.421], [0.852, 5.177, 17.06], [2.656, 9.14, 16.716], [9.719, 2.359, 20.416], [2.713, 8.855, 22.0], [9.856, 9.21, 16.661], [3.913, 7.906, 13.972], [0.052, 2.153, 13.826], [8.024, 1.243, 18.775], [7.961, 4.752, 22.422], [7.982, 6.458, 18.74], [9.715, 10.329, 20.613], [5.13, 9.806, 15.31], [6.138, 6.423, 16.764], [6.212, 5.076, 20.608], [2.697, 7.804, 18.275], [9.851, 1.245, 16.907], [4.464, 7.558, 22.367], [2.711, 7.606, 20.413], [9.723, 7.608, 20.414], [6.214, 1.004, 16.98], [7.961, 6.191, 20.896], [0.947, 3.75, 18.514], [2.71, 5.079, 20.611], [7.962, 0.941, 20.9], [4.465, 9.999, 22.425], [7.961, 10.001, 22.426], [0.965, 10.005, 22.43], [4.498, 5.108, 17.08], [5.995, 4.336, 14.232], [4.154, 6.134, 13.805], [8.723, 1.172, 13.443], [9.668, 4.189, 13.881], [1.076, 7.702, 13.695], [2.743, 1.17, 16.856], [2.602, 2.451, 14.398], [9.723, 3.97, 16.6], [9.171, 6.911, 13.29], [2.475, 8.686, 13.075], [7.793, 4.874, 14.831], [9.713, 9.096, 14.394], [2.502, 7.698, 15.269], [7.242, 6.485, 13.036]]}, "run_times": ["melt and quench of 2 cells with the learned potential PET-MAD, 64 runs (158 atoms): 2,385 to 8,023 s each on 4 vCPUs (AMD EPYC, Intel Xeon).", "r²SCAN relaxation in VASP, 128 runs (158 atoms): 841 to 3,343 s each on 16 vCPUs (AMD EPYC, Intel Xeon).", "HSE06 single point in VASP, 4 runs (158 atoms): 1,158 to 1,667 s each on 16 vCPUs (AMD EPYC, Intel Xeon)."]}